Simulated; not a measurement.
{"formula": "ErCu3Fe4O12", "space_group": "Im-3", "property": "surface energy and band edges", "of": {"face": "(1 1 0)", "terminations": ["2 O, with O at 0.11 Å beneath it as cut", "2 O, with O at 0.85 Å beneath it as cut"]}, "method": {"name": "r²SCAN+U (U = 2.5 eV on Fe) on a slab, with HSE06 for the band edges that are marked so", "program": "our DFT code"}, "notes": ["The cut breaks 10.5 Fe–O (1.99 Å), 7.8 Er–O (2.56 Å) and 2.6 Cu–O (1.86 Å) bonds per nm², for the two new faces together.", "The slab's two sides differ, so its energy and stress are their means, and any pair of numbers is in the order of the terminations.", "With a U, the d or f electrons at a face may have several states, and no other was sought.", "The slab is bare and stoichiometric. A learned potential (PET-OMat) chose its cut and starting positions, from which r²SCAN+U relaxed it, with its middle held.", "The remaining notes are on the crystal's structure and ground state.", "The measured crystal that matches it was made under high pressure, and may be only metastable at normal pressure.", "Er is calculated as trivalent, with its 4f electrons held in the core, so their moment and levels are left out. Its PAW file is pslibrary's, regenerated with an added f projector that was set by agreement with VASP.", "r²SCAN binds monovalent Cu in oxides too weakly against divalent Cu and the metal, by about 0.1 eV for each Cu atom in our test against measurement. So it makes Cu₂O unstable against CuO and Cu, though the real one is stable.", "In our tests on oxides, the gap in r²SCAN with a U missed measured ones by 0.5 eV on average, and was about as often too wide as too narrow.", "r²SCAN+U can choose the wrong magnetic order, or give one to a crystal that really has none."], "caution": "Some of these results are doubtful; see the notes after them.", "values": {"mean_surface_energy_J_per_m2": null, "ionisation_energy_eV": null, "electron_affinity_eV": null}, "structure": {"cell": {"a": 7.353}, "sites": [["Er", "2a", 0, 0, 0], ["Cu", "6b", 0, 0.5, 0.5], ["Fe", "8c", 0.25, 0.25, 0.25], ["O", "24g", 0, 0.1643, 0.3075]], "relaxed_in": "r²SCAN+U (U = 2.5 eV on Fe)", "starting_structure": "a measured one from the Crystallography Open Database", "slab": {"atoms": 120, "thickness_A": 15.6, "surface_cell": {"a": 7.35, "b": 10.4, "gamma": 90.0}}}, "ground_state": {"method": "r²SCAN+U", "program": "our DFT code", "energy_above_hull_meV_per_atom": 33, "magnetic_order_without_4f_moments": "antiferromagnetic"}, "notes_on_the_results": {"notes": ["The slab, or the cell that it's set against, may not have kept the crystal's state of spins and orbitals, since the slab has under a quarter of that cell's gap. So its figures are unreliable, and none is given as a value."], "on_the_method": {"known_error": "None applies, since it gives no value."}}, "run_times": {"this_property": ["The learned potential PET-OMat, first guess at the structure, which DFT may not use (40 atoms): 11 s on 4 vCPUs (AMD EPYC).", "The learned potential PET-OMat, screening and relaxations of candidate slabs, 5 runs: from 11 s (at most 96 atoms) to 2.9 min (at most 196 atoms, 2 faces) on 16 vCPUs (Intel Xeon), summing to 10 min.", "Our DFT code, r²SCAN+U single point, 17 runs (spin-polarised): from 50 s (80 atoms, 9 k-points, cell with vacuum) to 20 min (120 atoms, 64 k-points, cell with vacuum) on 16 vCPUs, summing to 1.7 h.", "Our DFT code, r²SCAN+U single point, 3 runs (40 atoms, spin-polarised): from 48 s (36 k-points) to 70 s (32 k-points) on 4 vCPUs (Intel Xeon), summing to 2.9 min.", "Our DFT code, r²SCAN+U single point, 3 runs (spin-polarised, cell with vacuum): from 14 min (240 atoms, 9 k-points) to 62 min (240 atoms, 30 k-points) on 32 vCPUs, summing to 93 min.", "Our DFT code, r²SCAN+U relaxation in a fixed cell, 7 runs (spin-polarised, cell with vacuum): from 3.7 min (80 atoms, 9 k-points, 7 steps) to 18 min (160 atoms, 4 k-points, 16 steps) on 16 vCPUs, summing to 60 min.", "Our DFT code, r²SCAN+U relaxation in a fixed cell, 3 runs (spin-polarised, cell with vacuum): from 13 min (160 atoms, 12 k-points, 6 steps) to 45 min (240 atoms, 12 k-points, 7 steps) on 32 vCPUs, summing to 72 min.", "Our DFT code, r²SCAN+U single point with band energies, 2 runs (120 atoms, spin-polarised, cell with vacuum): 5.5 min (16 k-points, bands at 20 k-points) and 16 min (48 k-points, bands at 14 k-points) on 16 vCPUs (AMD EPYC).", "Our DFT code, r²SCAN+U single point with band energies (40 atoms, 3×3×3 k-mesh, bands at 1 k-point, spin-polarised): 22 s on 4 vCPUs (Intel Xeon).", "Our DFT code, r²SCAN+U single point with band energies, 2 runs (240 atoms, bands at 14 k-points, spin-polarised, cell with vacuum): 15 min (9 k-points) and 72 min (30 k-points) on 32 vCPUs.", "Our DFT code, HSE06 single point with band energies (40 atoms, 3×3×3 k-mesh, bands at 2 k-points, spin-polarised): 3.8 min on 32 vCPUs (AMD EPYC).", "Our DFT code, HSE06 single point, with its SCF unconverged, 2 runs (80 atoms, spin-polarised, cell with vacuum): 15 min (6 k-points) and 36 min (9 k-points) on 32 vCPUs.", "Our DFT code, HSE06 single point, 2 runs (80 atoms, spin-polarised, cell with vacuum): 3.2 h (6 k-points) and 5.9 h (9 k-points) on 32 vCPUs (Intel Xeon).", "Together these used 507 vCPU-hours.", "These runs were for 5 cuts of its faces together."]}}